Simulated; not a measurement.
{"formula": "MgZnInBr5", "space_group": "C2/c", "property": "relaxed structure and formation energy", "method": {"name": "r²SCAN+rVV10", "program": "dft"}, "notes": ["A learned potential took the relaxation's first steps, and DFT finished it. No distortion of lower symmetry was looked for, except any that an order of spins or orbitals brings, so the crystal may be unstable against one.", "The hull is built from a list of measured and predicted phases of these elements, in the same method. Most of those were relaxed by a learned potential and then loosely by DFT, which in a few left the potential's cell as it was.", "A label such as Br1 counts that element's sites, in the structure's order.", "Our list of phases has no other structure of this formula, so none was compared.", "The gap of a halide in r²SCAN+rVV10 is typically 25 to 35% too narrow, by our tests."], "structure": {"cell": {"a": 9.008, "b": 11.874, "c": 9.554, "beta": 111.99}, "sites": [["Mg", "4a", 0, 0, 0], ["Zn", "4e", 0, 0.3163, 0.25], ["In", "4e", 0, 0.6534, 0.25], ["Br", "4e", 0, 0.922, 0.25], ["Br", "8f", 0.1204, 0.2045, 0.111], ["Br", "8f", 0.1914, 0.4273, 0.449]], "relaxed_in": "r²SCAN+rVV10", "before_relaxation": {"source": "a calculated one from the Alexandria database", "space_group": "C2/c", "cell": {"a": 9.273, "b": 12.144, "c": 9.815, "beta": 113.1}, "sites": [["Mg", "4a", 0, 0, 0], ["Zn", "4e", 0, 0.3148, 0.25], ["In", "4e", 0, 0.6583, 0.25], ["Br", "4e", 0, 0.9262, 0.25], ["Br", "8f", 0.1135, 0.2045, 0.1084], ["Br", "8f", 0.1915, 0.4321, 0.4387]]}}, "values": {"formation_energy_eV_per_atom": -1.165, "energy_above_hull_meV_per_atom": 41, "cohesive_energy_eV_per_atom": 2.86, "band_gap_eV": 3.23, "gap_is_direct": false, "least_direct_gap_eV": 3.26, "density_g_per_cm3": 4.23, "volume_Å3_per_atom": 29.61, "magnetic_order": "none", "dimensions_of_bonding": 3, "is_polar": false, "nearest_neighbours_Å": {"Zn–Br": 2.4, "Mg–Br": 2.56, "In–Br": 3.19}, "neighbours": {"Mg": "6 Br (2 at 2.56, 2 at 2.71 and 2 at 2.77 Å) [MgBr₆ octahedron, angles 84 to 96°]", "Zn": "4 Br (2 at 2.40 and 2 at 2.42 Å) [ZnBr₄ tetrahedron, angles 102 to 114°]", "In": "7 Br at 3.19 to 3.62 Å [2 more Br at 3.98 Å]", "Br1": "2 Mg at 2.56 Å (138° apart) and 1 In at 3.19 Å", "Br2": "1 Zn at 2.40 Å, 1 Mg at 2.71 Å and 2 In at 3.23 and 3.62 Å", "Br3": "1 Zn at 2.42 Å, 1 Mg at 2.77 Å and 1 In at 3.37 Å"}, "lowest_mixture_of_other_formulas": [{"formula": "MgBr2", "space_group": "P-3m1", "share_of_atoms": 0.375, "formation_energy_eV_per_atom": -1.71, "structure_is_from": "the Materials Project"}, {"formula": "ZnBr2", "space_group": "I4_1/acd", "share_of_atoms": 0.375, "formation_energy_eV_per_atom": -1.011, "structure_is_from": "the Materials Project"}, {"formula": "InBr", "space_group": "Cmcm", "share_of_atoms": 0.25, "formation_energy_eV_per_atom": -0.741, "structure_is_from": "the Materials Project"}], "energy_above_that_mixture_meV_per_atom": 41}, "notes_on_the_results": {"notes": ["Through its 6 Br, Mg shares edges with 4 In, and corners with 2 Mg (Mg–Br–Mg 138°) and 4 Zn. Through its 4 Br, Zn shares an edge with 1 In, and corners with 4 Mg and 4 In. Through its 7 Br, In shares edges with 4 Mg, 1 Zn and 2 In, and corners with 4 Zn.", "The formation energy is relative to hcp Mg, hcp Zn, fcc In and solid Br₂.", "No moments survive from a start with parallel spins.", "The band gap is indirect, from Γ to a point near k = (0.2, 0, −0.18). At their nearest, the two edges' k-points lie 0.16 Å⁻¹ apart. The least direct gap lies at a point near k = (0.13, 0, −0.13). Here k is in the reciprocal axes of the conventional cell."], "on_the_method": {"known_error": "On compounds with a large volume per atom in our tests, it missed measured formation enthalpies by 0.06 eV per atom and volumes by 1.7% on average. Its competing phases and elements may have used any of our builds. Put on one zero, their energies agreed within 0.13 meV per atom in nine of ten, but about one magnetic run in fifty ended in another state."}}, "run_times": {"relaxation_and_ground_state": ["The learned potential PET-MAD, first guess at the structure, which DFT may not use (16 atoms): 20 s on 4 vCPUs (Intel Xeon).", "r²SCAN+rVV10 single point (16 atoms, 3×3×3 k-mesh, spin-polarised): 8 s on 16 vCPUs (Intel Xeon).", "r²SCAN+rVV10 relaxation, 2 runs (16 atoms): 11 s (3×3×3 k-mesh, 6 steps) and 15 s (96 k-points, 2 steps) on 16 vCPUs (Intel Xeon).", "r²SCAN+rVV10 single point with band energies, 2 runs (16 atoms, 3×3×3 k-mesh): 6 s (bands at 16 k-points) and 11 s (bands at 55 k-points) on 16 vCPUs (Intel Xeon).", "Together these used 15 vCPU-minutes."]}}